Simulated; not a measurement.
{"formula": "CaSnO3", "space_group": "R-3", "property": "shifts of the vibrations at Γ with pressure", "method": {"name": "harmonic modes at Γ, from force constants by perturbation theory in r²SCAN, in cells with 2% less and more volume, with the shape and atoms relaxed", "program": "The DFT code, with our own scripts for the modes and their slopes", "known_error": "In our tests on 14 insulators without moments, half of 62 measured slopes, all under 10 cm⁻¹ per GPa, were met within 0.4, and nine in ten within 1.1."}, "notes": ["A Grüneisen parameter is −d ln ν/d ln V, and a slope is that times the frequency over the bulk modulus, both at zero pressure and 0 K.", "In our tests, two codes' Grüneisen parameters differed by up to 0.15 for lines above 170 cm⁻¹, and mostly by up to 0.4 for those from 90 to 150, and none under 90 was compared. For a line near 90 cm⁻¹ that pressure softens fast, they were −5.9 and −4.4.", "Polar modes are taken at their transverse frequencies.", "The values leave out spin–orbit coupling.", "The remaining notes are on the crystal's structure and ground state.", "A real form can lie above another if it is made at high pressure or temperature. DFT can also misrank two forms, as r²SCAN puts rutile above anatase, and hcp Co above bcc.", "The gap in r²SCAN is typically 20 to 30% too narrow, by our tests."], "values": {"highest_mode_slope_cm-1_per_GPa": 5.3, "highest_mode_gruneisen_parameter": 1.15, "least_gruneisen_parameter_of_modes_from_50_cm-1": 0.6, "modes": [{"frequency_cm-1": 158, "symmetry": "Ag", "allowed_in": "Raman", "gruneisen_parameter": 0.8, "slope_cm-1_per_GPa": 0.9, "kinetic_energy_and_motion": "Sn 87%"}, {"frequency_cm-1": 209, "symmetry": "Eu", "allowed_in": "infrared", "gruneisen_parameter": 1.99, "slope_cm-1_per_GPa": 3.1, "kinetic_energy_and_motion": "Ca 74%, Sn 24%"}, {"frequency_cm-1": 223, "symmetry": "Ag", "allowed_in": "Raman", "gruneisen_parameter": 1.45, "slope_cm-1_per_GPa": 2.4, "kinetic_energy_and_motion": "Ca 86%"}, {"frequency_cm-1": 229, "symmetry": "Au", "allowed_in": "infrared", "gruneisen_parameter": 1.94, "slope_cm-1_per_GPa": 3.3, "kinetic_energy_and_motion": "Ca 57%, O 40%"}, {"frequency_cm-1": 235, "symmetry": "Eg", "allowed_in": "Raman", "gruneisen_parameter": 0.6, "slope_cm-1_per_GPa": 1.1, "kinetic_energy_and_motion": "Ca 45%, O 32%, Sn 23%"}, {"frequency_cm-1": 243, "symmetry": "Eg", "allowed_in": "Raman", "gruneisen_parameter": 1.02, "slope_cm-1_per_GPa": 1.9, "kinetic_energy_and_motion": "O 49%, Sn 42%"}, {"frequency_cm-1": 290, "symmetry": "Eg", "allowed_in": "Raman", "gruneisen_parameter": 1.36, "slope_cm-1_per_GPa": 2.9, "kinetic_energy_and_motion": "Ca 42%, Sn 32%, O 26%"}, {"frequency_cm-1": 305, "symmetry": "Eu", "allowed_in": "infrared", "gruneisen_parameter": 1.06, "slope_cm-1_per_GPa": 2.4, "kinetic_energy_and_motion": "O 89%"}, {"frequency_cm-1": 324, "symmetry": "Ag", "allowed_in": "Raman", "gruneisen_parameter": 1.19, "slope_cm-1_per_GPa": 2.9, "kinetic_energy_and_motion": "O 96%"}, {"frequency_cm-1": 336, "symmetry": "Au", "allowed_in": "infrared", "gruneisen_parameter": 0.95, "slope_cm-1_per_GPa": 2.4, "kinetic_energy_and_motion": "O 56%, Ca 23%, Sn 21%"}, {"frequency_cm-1": 418, "symmetry": "Eg", "allowed_in": "Raman", "gruneisen_parameter": 1.39, "slope_cm-1_per_GPa": 4.3, "kinetic_energy_and_motion": "O 97%; stretches Sn–O"}, {"frequency_cm-1": 440, "symmetry": "Eu", "allowed_in": "infrared", "gruneisen_parameter": 1.41, "slope_cm-1_per_GPa": 4.6, "kinetic_energy_and_motion": "O 91%; stretches Sn–O"}, {"frequency_cm-1": 459, "symmetry": "Au", "allowed_in": "infrared", "gruneisen_parameter": 1.29, "slope_cm-1_per_GPa": 4.4, "kinetic_energy_and_motion": "O 81%, Sn 19%; stretches Sn–O"}, {"frequency_cm-1": 506, "symmetry": "Eu", "allowed_in": "infrared", "gruneisen_parameter": 1.54, "slope_cm-1_per_GPa": 5.8, "kinetic_energy_and_motion": "O 95%; stretches Sn–O"}, {"frequency_cm-1": 533, "symmetry": "Ag", "allowed_in": "Raman", "gruneisen_parameter": 1.13, "slope_cm-1_per_GPa": 4.5, "kinetic_energy_and_motion": "O 97%; stretches Sn–O"}, {"frequency_cm-1": 593, "symmetry": "Eg", "allowed_in": "Raman", "gruneisen_parameter": 1.27, "slope_cm-1_per_GPa": 5.6, "kinetic_energy_and_motion": "O 97%; stretches Sn–O"}, {"frequency_cm-1": 598, "symmetry": "Au", "allowed_in": "infrared", "gruneisen_parameter": 1.15, "slope_cm-1_per_GPa": 5.1, "kinetic_energy_and_motion": "O 100%; stretches Sn–O"}, {"frequency_cm-1": 624, "symmetry": "Ag", "allowed_in": "Raman", "gruneisen_parameter": 1.15, "slope_cm-1_per_GPa": 5.3, "kinetic_energy_and_motion": "O 100%; stretches Sn–O"}], "bulk_modulus_GPa": 134, "percent_change_of_axes_for_1_percent_of_volume": {"a": 0.24, "c": 0.51}}, "measured": ["Measured on CaSnO3 (GdFeO3-type perovskite, Pnma): bulk modulus 163 GPa (isothermal, from high-pressure compression).", "Measured on CaSnO3 (Pnma): bulk modulus 162.6 GPa (single crystal, single-crystal X-ray diffraction under pressure)."], "structure": {"cell": {"a": 5.502, "c": 15.3}, "sites": [["Ca", "6c", 0, 0, 0.1376], ["Sn", "6c", 0, 0, 0.3456], ["O", "18f", 0.0195, 0.3885, 0.924]], "relaxed_in": "r²SCAN", "starting_structure": "a measured one from the Crystallography Open Database"}, "ground_state": {"method": "r²SCAN", "program": "dft", "energy_above_hull_meV_per_atom": 13, "magnetic_order": "none"}, "notes_on_the_results": {"notes": ["A separate calculation of its harmonic spectrum, by frozen waves, found no imaginary mode at its own wavevectors.", "The remaining notes are on the crystal's structure and ground state.", "The crystal lies 13 meV per atom above another structure of this formula, a measured one (COD 9015404) in space group Pnma."]}, "run_times": {"this_property": ["r²SCAN relaxation in a fixed cell, 5 runs (10 atoms, 320 k-points): from 6 s (2 steps) to 14 s (4 steps) on 16 vCPUs (AMD EPYC), summing to 46 s.", "r²SCAN DFPT Γ-point phonons with their ground state, 3 runs (10 atoms, 4×4×4 k-mesh): 11 to 17 s each on 16 vCPUs (AMD EPYC), summing to 40 s.", "Together these used 23 vCPU-minutes."]}}